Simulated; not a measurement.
{"formula": "Na2CaP2S6·8H2O", "space_group": "C2/c", "property": "surface energy and band edges", "of": {"face": "(1 1 1)", "terminations": ["HO (out of S2H4O3), with H (out of 4 H) at 0.87 Å, half a plane of Na at 1.12 Å, 3 H (out of 4 H) at 1.40 Å, Na at 1.58 Å, S2H3O3 (out of S2H4O3) at 2.31 Å and S2H at 2.73 Å beneath it as cut", "H (out of S2H4O3), with O at 0.19 Å, H (out of 4 H) at 0.84 Å, half a plane of Na at 1.05 Å, 3 H (out of 4 H) at 1.32 Å, Na at 1.51 Å, O at 1.92 Å, S2H3O2 (out of S2H4O3) at 2.25 Å and S2H2 at 2.70 Å beneath it as cut"]}, "method": {"name": "r²SCAN+rVV10 on a slab", "program": "dft"}, "notes": ["The cut isn't flat, but goes round some atoms.", "The slab's two sides differ, so its energy and stress are their means, and any pair of numbers is in the order of the terminations.", "The slab is bare and stoichiometric. A learned potential (PET-OMat) chose its cut and starting positions, from which r²SCAN+rVV10 relaxed it, with its middle held.", "The remaining notes are on the crystal's structure and ground state.", "The gap in r²SCAN+rVV10 is typically 20 to 30% too narrow, by our tests."], "caution": "Some of these results are doubtful; see the notes after them.", "values": {"mean_surface_energy_J_per_m2": null, "ionisation_energy_eV": null, "electron_affinity_eV": null}, "structure": {"cell": {"a": 14.459, "b": 9.22, "c": 14.057, "beta": 115.59}, "sites": [["Na", "4c", 0.25, 0.25, 0], ["Na", "4e", 0, 0.1712, 0.25], ["Ca", "4e", 0, 0.7468, 0.25], ["H", "8f", 0.0384, 0.3098, 0.9726], ["H", "8f", 0.0535, 0.0218, 0.9197], ["H", "8f", 0.065, 0.0359, 0.6279], ["H", "8f", 0.0838, 0.4404, 0.9403], ["H", "8f", 0.145, 0.5026, 0.7994], ["H", "8f", 0.1375, 0.4378, 0.6971], ["H", "8f", 0.199, 0.0685, 0.8273], ["H", "8f", 0.2173, 0.215, 0.7826], ["P", "8f", 0.1999, 0.2368, 0.5426], ["O", "8f", 0.0074, 0.0422, 0.6469], ["O", "8f", 0.0818, 0.3335, 0.937], ["O", "8f", 0.0952, 0.4597, 0.7338], ["O", "8f", 0.1831, 0.1727, 0.8232], ["S", "8f", 0.0642, 0.326, 0.4471], ["S", "8f", 0.1885, 0.0209, 0.5653], ["S", "8f", 0.2222, 0.1633, 0.316]], "relaxed_in": "r²SCAN+rVV10", "starting_structure": "a measured one from the Crystallography Open Database", "slab": {"atoms": 210, "thickness_A": 17.6, "surface_cell": {"a": 8.57, "b": 16.81, "gamma": 89.4}}}, "ground_state": {"method": "r²SCAN+rVV10", "program": "dft", "energy_above_hull_meV_per_atom": 12, "magnetic_order": "none"}, "notes_on_the_results": {"notes": ["More than 3.5 Å below the face, neighbouring atoms move 0.5 Å against each other as the slab relaxes, so it may no longer be a piece of this crystal. So its figures are unreliable, and none is given as a value.", "The cut breaks 4.2 Na–S (2.89 to 2.93 Å), 1.4 Ca–O (2.48 to 2.50 Å) and 1.4 Na–O (2.33 to 2.35 Å) bonds per nm², besides 5.6 H···S (2.17 to 2.34 Å) hydrogen bonds, for the two new faces together."], "on_the_method": {"known_error": "None applies, since it gives no value."}}, "run_times": {"this_property": ["The learned potential PET-OMat, first guess at the structure, which DFT may not use (70 atoms): 16 s on 4 vCPUs (AMD EPYC).", "The learned potential PET-OMat, screening and relaxations of candidate slabs, 6 runs: from 9 s (at most 128 atoms) to 15 min (at most 200 atoms, 7 faces) on 16 vCPUs, summing to 39 min.", "r²SCAN+rVV10 relaxation in a fixed cell, 6 runs (cell with vacuum): from 42 s (140 atoms, 4 k-points, 7 steps) to 6.1 min (140 atoms, 4 k-points, 26 steps) on 16 vCPUs, summing to 18 min.", "r²SCAN+rVV10 single point, 12 runs: from 13 s (70 atoms, 24 k-points) to 3.2 min (140 atoms, 12 k-points, cell with vacuum) on 16 vCPUs, summing to 12 min.", "r²SCAN+rVV10 single point with band energies, 5 runs: from 9 s (70 atoms, 15 k-points, bands at 1 k-point) to 3.1 min (210 atoms, 6 k-points, bands at 17 k-points, cell with vacuum) on 16 vCPUs, summing to 8.0 min.", "HSE06 single point with band energies (70 atoms, 9 k-points, bands at 4 k-points): 34 s on 32 vCPUs (Intel Xeon).", "HSE06 single point, 2 runs (140 atoms, cell with vacuum): 70 s (2 k-points) and 6.9 min (4 k-points) on 16 vCPUs.", "Together these used 23 vCPU-hours.", "These runs were for 3 cuts of its faces together."]}}